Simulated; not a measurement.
{"formula": "Ba6CmO8", "space_group": "Fm-3m", "property": "relaxed structure and formation energy", "method": {"name": "r²SCAN", "program": "dft", "known_error": "On compounds of Pa to Cm in our tests, with or without rVV10, it missed over 50 measured formation enthalpies by 0.07 to 0.08 eV per atom and 147 volumes by 2.2% on average."}, "notes": ["DFT took every step of the relaxation. No distortion of lower symmetry was looked for, except any that an order of spins or orbitals brings, so the crystal may be unstable against one.", "The values with spin–orbit coupling rest on a further run, with no atom moved and the spins started along c. All the others leave it out. With Pa to Cm we haven't tested the coupling's effect on the formation energy against measurement, and it can differ much between functionals and between programs.", "The hull is built from a list of measured and predicted phases of these elements, in the same method. Most of those were relaxed by a learned potential and then loosely by DFT, which in a few left the potential's cell as it was.", "In our tests the cohesive energies of Th to Cm missed by up to 1 eV per atom.", "The density takes Cm's mass number as 247.", "A label such as O1 counts that element's sites, in the structure's order.", "The formation energy is relative to bcc Ba, antiferromagnetic distorted double hcp Cm and O₂ molecules.", "Our list of phases has no other structure of this formula, so none was compared.", "Nearly all the compounds of Cm from which the hull is built are copies of like elements' compounds, so a missing competing phase is likelier than usual.", "A partly filled 5f shell has several states in r²SCAN, and a calculation can end in one that is up to 0.1 eV per atom above the lowest, with another gap and another ranking of the magnetic orders.", "The moments on curium are the spins alone, without the orbital moment, which opposes the spin and is usually as large or larger. The real moments on curium, and their order, may be quite different, or they may vanish.", "Curium has no stable isotope, so this crystal is radioactive.", "r²SCAN can choose the wrong magnetic order, or give one to a crystal that really has none."], "values": {"formation_energy_eV_per_atom": -2.817, "energy_above_hull_meV_per_atom": 41, "cohesive_energy_eV_per_atom": 5.4, "band_gap_eV": 0.24, "gap_is_direct": false, "least_direct_gap_eV": 0.36, "density_g_per_cm3": 6.15, "volume_Å3_per_atom": 21.59, "magnetic_order": "ferromagnetic", "kind_of_order_is_decided_in_this_method": true, "net_moment_μB_per_formula_unit": 6.0, "formation_energy_with_spin_orbit_eV_per_atom": -2.835, "band_gap_with_spin_orbit_eV": 0.31, "dimensions_of_bonding": 3, "is_polar": false, "nearest_neighbours_Å": {"Cm–O": 2.28, "Ba–O": 2.73}, "neighbours": {"Ba": "6 O (2 at 2.73 and 4 at 2.76 Å) [BaO₆ octahedron, angles 71 to 109°]", "Cm": "6 O at 2.28 Å [CmO₆ octahedron]", "O1": "6 Ba at 2.73 Å", "O2": "1 Cm at 2.28 Å and 4 Ba at 2.76 Å"}, "shortest_distances_of_other_pairs_Å": {"Ba–Ba": 3.85, "Ba–Cm": 3.85}, "lowest_mixture_of_other_formulas": [{"formula": "BaO", "space_group": "Fm-3m", "share_of_atoms": 0.667, "formation_energy_eV_per_atom": -2.759, "structure_is_from": "the Materials Project"}, {"formula": "BaCmO3", "space_group": "Pnma", "share_of_atoms": 0.333, "formation_energy_eV_per_atom": -3.057, "structure_is_by_analogy": true}], "energy_above_that_mixture_meV_per_atom": 41}, "structure": {"cell": {"a": 10.901}, "sites": [["Ba", "24d", 0, 0.25, 0.25], ["Cm", "4a", 0, 0, 0], ["O", "8c", 0.25, 0.25, 0.25], ["O", "24e", 0.2087, 0, 0]], "relaxed_in": "r²SCAN", "before_relaxation": {"source": "a guess, made by putting other elements into another crystal's structure, with its cell estimated from like compounds, by learned potentials and a fit to DFT's volumes", "space_group": "Fm-3m", "cell": {"a": 10.814}, "sites": [["Ba", "24d", 0, 0.25, 0.25], ["Cm", "4a", 0, 0, 0], ["O", "8c", 0.25, 0.25, 0.25], ["O", "24e", 0.2075, 0, 0]]}}, "notes_on_the_results": {"notes": ["Through its 6 O, Ba shares edges with 8 Ba and 2 Cm, and corners with 6 Ba (Ba–O–Ba 161 to 180°). Through its 6 O, Cm shares edges with 12 Ba.", "The relaxed crystal is itself among the listed phases, one built by analogy with a form of Ba₆PuO₈.", "A distortion to a lower symmetry strains the crystal by up to 1.2% and shifts atoms by up to 0.08 Å, which is averaged out in the structure that is given. Before that averaging, Cm has 6 O (2 at 2.17 and 4 at 2.33 Å).", "The band gap is indirect, from a point near k = (0.29, 0.29, 0) to X. Both edges of the gap belong to the majority spin. The least direct gap within one spin lies at X. r²SCAN puts the filled 5f levels of curium too high and the empty ones too low, so the real gap may be much wider than r²SCAN's, as it was by 1.5 to 2 eV in our tests of three dioxides. Here k is in the reciprocal axes of the conventional cell.", "Spin–orbit coupling changes the gap by at most a third, and on average narrows the direct gaps by under a third of the least one, so the bands are taken not to be inverted by it."]}, "run_times": {"relaxation_and_ground_state": ["r²SCAN single point, 8 runs (15 atoms, spin-polarised): from 17 s (3×3×3 k-mesh) to 27 s (4×4×4 k-mesh, light settings) on 4 vCPUs, summing to 2.9 min.", "r²SCAN single point, 9 runs (spin-polarised): from 9 s (30 atoms, 32 k-points, light settings) to 53 s (30 atoms, 216 k-points) on 16 vCPUs, summing to 4.9 min.", "r²SCAN relaxation, 5 runs (spin-polarised): from 22 s (15 atoms, 5×5×5 k-mesh, 2 steps) to 2.5 min (30 atoms, 64 k-points, 7 steps) on 16 vCPUs (Intel Xeon), summing to 5.7 min.", "r²SCAN single point with band energies, 4 runs (15 atoms, spin-polarised): from 18 s (75 k-points, bands at 14 k-points) to 29 s (5×5×5 k-mesh, bands at 10 k-points) on 16 vCPUs (Intel Xeon), summing to 86 s.", "r²SCAN+SOC single point with band energies, 2 runs (15 atoms, 75 k-points): 2.0 min (bands at 14 k-points) and 9.1 min (with a search for the band edges over many further k-points) on 16 vCPUs (Intel Xeon).", "Together these used 6.4 vCPU-hours."]}}